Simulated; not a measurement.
{"formula": "Ir2AuSn4", "space_group": "R-3m", "property": "Bader charges", "method": {"name": "r²SCAN, with Bader's analysis of the density", "program": "our DFT code", "known_error": "In our tests on over 100 crystals, our DFT code's and VASP's mean charges of an element differed by 0.01 e in the median, and by about 0.3 e at most, in perchlorates, where our DFT code's match a calculation with all the electrons."}, "notes": ["A Bader charge is not an oxidation state: in a salt it's usually smaller, and in an alloy it also counts how the atoms share the space.", "Our own script averages the atoms' charges, and gives any maximum of the density on a bond between two like atoms of a non-metal or metalloid to those atoms.", "Electrons between the atoms, as in an electride, count as an atom's unless the density has a maximum there.", "The values leave out spin–orbit coupling."], "structure": {"cell": {"a": 4.284, "c": 28.07}, "sites": [["Ir", "6c", 0, 0, 0.0986], ["Au", "3a", 0, 0, 0], ["Sn", "6c", 0, 0, 0.1985], ["Sn", "6c", 0, 0, 0.388]], "relaxed_in": "r²SCAN", "starting_structure": "a calculated one from the Alexandria database"}, "values": {"mean_charges_e": {"Ir": -1.22, "Au": -0.63, "Sn": 0.77}, "mean_basin_volumes_Å3": {"Ir": 23.1, "Au": 23.9, "Sn": 19.6}}, "ground_state": {"method": "r²SCAN", "program": "our DFT code", "energy_above_hull_meV_per_atom": 9, "magnetic_order": "none"}, "run_times": {"this_property": ["Our DFT code, r²SCAN single point with Bader charges (7 atoms, 722 k-points): 19 s on 4 vCPUs (AMD EPYC)."]}}